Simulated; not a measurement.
{"material": "amorphous SiO₂/largely crystalline HfO₂ with an oxide layer of 50% Be and 50% Ga", "family": "dipole layers between amorphous silica and largely crystalline hafnia", "design": {"dopant": "Be", "codopant": "Ga", "share": 50}, "added_cations_1e14_per_cm2": {"Be": 3.63, "Ga": 3.63}, "method": "Learned potentials made this structure. NEP89 quenched the two films, and PET-MAD relaxed them, and then, with every mass set to 25 u, melted the middle of the stack at 5000 K, held it at 3200 K for 4.5 ps, cooled it to 1400 K in 9 ps and then to 100 K, and relaxed it. r²SCAN at 500 eV (PAW, Γ point, dipole correction) then relaxed it for up to 12 steps, towards 0.12 eV/Å. Atoms tagged 0 stayed where the potentials put them, and those tagged 2 moved as one body. The undoped stacks' and crystalline oxides' values were calculated beforehand in the DFT code, with the same PAW files. A threshold shift is the vacuum step of a blank, which is the same stack with a layer of HfO₂, less this stack's.", "check_against_measurements": "This method missed its check: for six elements, differences between mean shifts were 0.32 V off, where 0.25 was allowed and predicting no change gives 0.44. That supports a large change's direction, and not its size. The other quantities are unchecked. No measured shift was compared for Be. No measured shift was compared for Ga.", "limits": "There is no silicon channel, gate metal or fixed charge, and the layer was put at the interface by hand. The potentials have no explicit long-range electrostatics. PET-MAD's energies favour large dipoles more than r²SCAN's do, so it probably exaggerates differences between layers. The slab's free faces can set its gap. The melt's height is fixed by an assumed volume for each oxide, which the added thickness mostly repeats.", "note": "This is one small glass. Its step scatters from glass to glass by 0.6 to 1.2 V, depending on the layer, so only the mean of many is a prediction. A state's shares are as the DFT code divides it among the atoms, and another division would give other shares.", "zero_of_the_shifts": "The blank only adds HfO₂ to HfO₂, which should shift nothing, yet its vacuum step lies 0.26 ± 0.05 V from that of the stack with no layer, for an unknown cause. So the zero of these shifts is unsure by about that much, and those from the blank were mostly more negative than the measured ones.", "threshold_shift_of_all_cells_V": {"mean": 0.03, "standard_error": 0.076, "cells": 126, "mean_from_the_stack_with_no_layer": 0.293}, "r2SCAN": {"vacuum_step_hafnia_less_silica_eV": -1.995, "slab_gap_eV": 3.836, "highest_filled_state_shares": {"Si": 0.03, "O": 0.94, "Hf": 0.0, "Be": 0.02, "Ga": 0.01}, "lowest_empty_state_shares": {"Si": 0.01, "O": 0.45, "Hf": 0.45, "Be": 0.01, "Ga": 0.09}, "threshold_shift_V": 0.754, "largest_force_left_eV_per_angstrom": 0.065, "dopants": {"Be": {"effective_coordination_number": 3.02, "oxygen_bond_angstrom": 1.55, "share_of_its_oxygens_on_Si": 0.64, "share_of_its_oxygens_on_Hf": 0.27}, "Ga": {"effective_coordination_number": 4.35, "oxygen_bond_angstrom": 1.892, "share_of_its_oxygens_on_Si": 0.44, "share_of_its_oxygens_on_Hf": 0.5}}, "Si_O_Si_bridges": 43, "oxygens_on_one_Si": 10, "O_O_bonds": 0}, "structure_from_the_learned_potentials": {"cell_angstrom": [10.5, 10.5, 28.0], "elements": "Si Si O O O O Si Si O Si Si Si O O Si O O O O O Si Si Si O Si Si O O Si Si O Si O O O O O Si Si O O O O O O O O O O O Si O Si O O O Si O O O Si O O O O O O O O Si Si O O O O O Hf Hf Hf O O O Hf O O O O O Hf O Hf O Hf O O O O Hf O O Hf O Hf Hf Hf O O Hf Hf O Hf O O O O O Hf O O O O O Hf Hf Hf O Hf O Hf O O O O O O Hf O O O O O Hf O Hf Be O Ga O Ga Be Ga O O O Ga O O O O Be O Be", "tags": "111011101000100000101010100111110001000011100110010010100101111001100101112111111212122221212121122212221112112222121112212121122211112222221121111111111111111111", "positions_angstrom": [[1.583, 0.502, 12.153], [8.042, 1.119, 9.167], [1.944, 5.724, 9.538], [2.651, 1.291, 7.219], [2.296, 10.016, 13.174], [9.183, 0.763, 10.247], [4.542, 8.821, 12.688], [8.625, 1.405, 6.11], [8.656, 8.541, 14.534], [2.862, 2.906, 7.15], [1.826, 6.92, 8.503], [10.411, 3.842, 6.06], [3.847, 7.763, 13.81], [6.499, 3.457, 7.383], [7.624, 4.631, 7.427], [4.256, 3.054, 6.228], [7.015, 5.874, 6.604], [8.949, 10.359, 5.687], [5.972, 8.066, 12.376], [7.37, 8.236, 5.562], [9.006, 0.483, 11.828], [3.783, 0.12, 7.257], [2.358, 4.216, 9.869], [3.461, 9.398, 6.226], [7.426, 8.281, 11.726], [7.291, 8.768, 8.768], [8.755, 1.414, 7.753], [9.473, 6.167, 14.376], [8.486, 3.309, 12.849], [7.503, 3.973, 10.252], [8.33, 1.722, 12.647], [5.546, 4.034, 12.471], [2.096, 7.242, 5.357], [6.136, 8.044, 7.878], [7.091, 1.838, 5.624], [1.022, 4.483, 13.102], [9.135, 4.276, 6.973], [0.604, 6.722, 5.844], [6.324, 7.329, 6.414], [3.176, 3.6, 8.608], [1.924, 2.036, 12.564], [10.48, 0.289, 12.402], [7.298, 2.434, 9.748], [7.843, 4.937, 8.991], [9.776, 2.42, 5.478], [7.381, 7.994, 10.141], [1.799, 8.302, 9.393], [1.421, 3.504, 6.643], [3.222, 7.095, 7.68], [8.696, 3.992, 11.398], [3.409, 7.758, 6.201], [8.639, 8.682, 7.809], [9.514, 7.568, 13.502], [4.869, 7.239, 5.693], [3.83, 8.879, 11.202], [10.0, 7.893, 5.579], [8.78, 8.806, 6.16], [2.001, 0.157, 10.613], [7.026, 10.352, 9.016], [3.117, 4.153, 11.327], [1.704, 3.546, 12.027], [8.554, 7.252, 12.229], [1.037, 3.445, 10.482], [5.224, 0.85, 7.032], [3.758, 9.966, 8.718], [9.279, 3.654, 14.248], [4.79, 5.174, 13.235], [0.204, 5.249, 5.223], [0.657, 6.54, 7.461], [2.859, 9.422, 9.985], [5.748, 2.313, 6.511], [6.145, 4.43, 11.01], [1.062, 5.468, 15.543], [7.133, 0.516, 17.236], [8.064, 2.387, 22.771], [9.552, 2.326, 18.948], [5.672, 6.077, 17.277], [3.384, 4.134, 18.772], [3.143, 7.69, 18.897], [4.257, 9.368, 18.991], [7.168, 7.872, 17.161], [2.814, 5.891, 22.765], [8.45, 7.64, 18.789], [0.006, 2.389, 22.714], [9.936, 0.677, 17.097], [8.066, 5.885, 22.766], [2.808, 9.39, 22.769], [10.46, 7.642, 20.757], [9.211, 7.638, 22.344], [4.205, 6.03, 18.764], [6.624, 9.386, 21.244], [9.394, 5.856, 18.88], [9.212, 0.636, 22.346], [6.897, 5.866, 18.925], [7.737, 4.133, 20.954], [1.704, 9.402, 19.068], [9.526, 9.332, 18.719], [3.958, 0.638, 22.344], [5.21, 0.636, 20.759], [7.739, 0.634, 20.958], [0.586, 2.338, 17.569], [5.21, 7.636, 20.757], [3.958, 7.639, 22.341], [3.96, 4.138, 22.346], [8.485, 0.597, 18.692], [4.589, 0.527, 17.151], [2.266, 3.968, 17.096], [1.374, 5.891, 21.238], [5.787, 9.48, 17.588], [7.017, 9.363, 19.204], [6.624, 5.885, 21.243], [7.738, 7.638, 20.956], [5.21, 4.137, 20.761], [10.461, 0.638, 20.758], [1.788, 2.42, 19.159], [0.007, 5.89, 22.711], [0.507, 5.871, 17.485], [3.616, 5.928, 15.497], [4.286, 2.348, 18.809], [2.488, 7.642, 20.95], [2.489, 0.641, 20.952], [1.896, 0.698, 17.206], [6.623, 2.384, 21.244], [5.818, 2.258, 17.275], [1.372, 9.391, 21.239], [7.021, 2.401, 19.116], [3.213, 0.647, 18.718], [0.002, 9.391, 22.713], [1.375, 2.39, 21.241], [2.813, 2.39, 22.77], [7.565, 3.475, 16.896], [4.563, 7.916, 16.875], [5.011, 4.197, 17.326], [1.951, 7.501, 17.318], [5.249, 9.386, 22.712], [9.211, 4.135, 22.341], [5.255, 2.386, 22.718], [5.257, 5.89, 22.717], [8.059, 9.387, 22.777], [2.489, 4.14, 20.954], [1.72, 5.79, 19.153], [8.447, 4.009, 18.67], [10.461, 4.136, 20.756], [0.647, 9.484, 17.253], [0.159, 5.048, 14.277], [5.004, 2.52, 12.472], [5.214, 1.368, 13.806], [4.989, 10.153, 13.492], [8.352, 7.23, 15.722], [1.374, 9.04, 13.875], [3.022, 7.766, 15.656], [5.739, 2.199, 15.281], [7.956, 9.788, 12.02], [7.077, 5.822, 15.717], [7.715, 4.169, 15.201], [0.472, 8.06, 13.173], [9.788, 7.5, 17.014], [10.056, 4.071, 17.259], [1.598, 8.977, 15.444], [4.142, 6.209, 14.016], [7.016, 3.897, 13.406], [2.457, 4.937, 15.846]]}, "structure_after_r2SCAN": {"cell_angstrom": [10.5, 10.5, 28.0], "elements": "Si Si O O O O Si Si O Si Si Si O O Si O O O O O Si Si Si O Si Si O O Si Si O Si O O O O O Si Si O O O O O O O O O O O Si O Si O O O Si O O O Si O O O O O O O O Si Si O O O O O Hf Hf Hf O O O Hf O O O O O Hf O Hf O Hf O O O O Hf O O Hf O Hf Hf Hf O O Hf Hf O Hf O O O O O Hf O O O O O Hf Hf Hf O Hf O Hf O O O O O O Hf O O O O O Hf O Hf Be O Ga O Ga Be Ga O O O Ga O O O O Be O Be", "tags": "111011101000100000101010100111110001000011100110010010100101111001100101112111111212122221212121122212221112112222121112212121122211112222221121111111111111111111", "positions_angstrom": [[1.585, 0.362, 12.206], [8.088, 1.068, 9.162], [1.921, 5.703, 9.533], [2.651, 1.291, 7.219], [2.268, 9.895, 13.267], [9.219, 0.6, 10.214], [4.589, 8.644, 12.675], [8.625, 1.405, 6.11], [8.629, 8.139, 14.63], [2.862, 2.906, 7.15], [1.826, 6.92, 8.503], [10.411, 3.842, 6.06], [3.869, 7.552, 13.755], [6.499, 3.457, 7.383], [7.624, 4.631, 7.427], [4.256, 3.054, 6.228], [7.015, 5.874, 6.604], [8.949, 10.359, 5.687], [6.015, 7.91, 12.354], [7.37, 8.236, 5.562], [9.026, 0.351, 11.796], [3.783, 0.12, 7.257], [2.318, 4.188, 9.845], [3.461, 9.398, 6.226], [7.465, 8.168, 11.713], [7.291, 8.768, 8.768], [8.755, 1.414, 7.753], [9.518, 5.872, 14.222], [8.495, 3.199, 12.774], [7.541, 3.927, 10.216], [8.303, 1.618, 12.517], [5.571, 3.861, 12.38], [2.096, 7.242, 5.357], [6.136, 8.044, 7.878], [7.091, 1.838, 5.624], [0.858, 4.247, 12.986], [9.135, 4.276, 6.973], [0.604, 6.722, 5.844], [6.324, 7.329, 6.414], [3.176, 3.6, 8.608], [1.931, 1.907, 12.546], [10.477, 0.175, 12.418], [7.381, 2.387, 9.741], [7.843, 4.937, 8.991], [9.776, 2.42, 5.478], [7.408, 7.969, 10.122], [1.81, 8.282, 9.409], [1.421, 3.504, 6.643], [3.222, 7.095, 7.68], [8.723, 3.966, 11.373], [3.409, 7.758, 6.201], [8.639, 8.682, 7.809], [9.528, 7.347, 13.483], [4.869, 7.239, 5.693], [3.868, 8.788, 11.199], [10.0, 7.893, 5.579], [8.78, 8.806, 6.16], [2.034, 0.056, 10.675], [7.026, 10.352, 9.016], [3.046, 4.072, 11.318], [1.649, 3.377, 11.941], [8.588, 7.129, 12.178], [1.021, 3.321, 10.384], [5.224, 0.85, 7.032], [3.758, 9.966, 8.718], [9.212, 3.36, 14.243], [4.842, 5.037, 13.087], [0.204, 5.249, 5.223], [0.657, 6.54, 7.461], [2.898, 9.371, 9.988], [5.748, 2.313, 6.511], [6.128, 4.277, 10.919], [0.928, 4.876, 15.535], [7.27, -0.05, 17.213], [8.304, 1.789, 22.752], [9.707, 1.702, 18.985], [5.848, 5.51, 17.308], [3.502, 3.591, 18.673], [3.271, 7.109, 18.822], [4.424, 8.798, 18.942], [7.232, 7.27, 17.145], [3.054, 5.294, 22.746], [8.574, 7.042, 18.728], [0.245, 1.792, 22.695], [10.061, 0.105, 17.09], [8.306, 5.288, 22.747], [3.047, 8.793, 22.75], [10.699, 7.044, 20.738], [9.45, 7.041, 22.325], [4.375, 5.461, 18.768], [6.863, 8.789, 21.225], [9.57, 5.291, 18.942], [9.451, 0.038, 22.327], [7.081, 5.278, 18.927], [7.976, 3.536, 20.936], [1.891, 8.825, 19.056], [9.687, 8.726, 18.697], [4.197, 0.04, 22.325], [5.449, 0.039, 20.74], [7.979, 0.036, 20.939], [0.702, 1.752, 17.58], [5.45, 7.038, 20.738], [4.197, 7.042, 22.322], [4.2, 3.541, 22.327], [8.63, -0.008, 18.664], [4.756, 0.014, 17.095], [2.375, 3.507, 17.003], [1.614, 5.294, 21.219], [5.922, 8.907, 17.545], [7.177, 8.782, 19.163], [6.864, 5.288, 21.224], [7.978, 7.04, 20.937], [5.449, 3.539, 20.742], [10.701, 0.04, 20.739], [1.971, 1.863, 19.121], [0.246, 5.293, 22.692], [0.601, 5.297, 17.487], [3.423, 5.518, 15.223], [4.449, 1.803, 18.797], [2.727, 7.044, 20.931], [2.729, 0.043, 20.934], [2.034, 0.122, 17.218], [6.863, 1.786, 21.225], [6.005, 1.715, 17.347], [1.611, 8.793, 21.22], [7.172, 1.78, 19.118], [3.385, 0.088, 18.687], [0.242, 8.793, 22.695], [1.614, 1.792, 21.222], [3.052, 1.793, 22.751], [7.711, 2.948, 16.996], [4.629, 7.319, 16.854], [5.118, 3.638, 17.242], [2.005, 6.961, 17.288], [5.488, 8.789, 22.693], [9.451, 3.537, 22.323], [5.494, 1.789, 22.699], [5.496, 5.293, 22.698], [8.299, 8.789, 22.758], [2.728, 3.542, 20.936], [1.912, 5.215, 19.124], [8.638, 3.435, 18.718], [10.7, 3.538, 20.737], [0.783, 8.935, 17.266], [0.027, 4.637, 14.23], [4.997, 2.347, 12.483], [5.473, 1.159, 13.707], [5.016, 9.977, 13.51], [8.408, 6.624, 15.622], [1.44, 8.796, 13.889], [3.073, 7.317, 15.608], [6.21, 1.905, 15.206], [7.973, 9.669, 12.074], [7.143, 5.197, 15.721], [7.511, 3.429, 15.194], [0.457, 7.925, 13.166], [9.814, 6.853, 16.978], [10.202, 3.476, 17.353], [1.678, 8.526, 15.439], [4.041, 5.958, 13.839], [7.006, 3.717, 13.294], [2.383, 4.46, 15.689]]}, "run_times": ["melt and quench of 2 cells with the learned potential PET-MAD, 64 runs (162 atoms): 2,162 to 5,181 s each on 4 vCPUs (AMD EPYC, Intel Xeon).", "r²SCAN relaxation, 127 runs (162 atoms): 99 to 544 s each on 16 vCPUs (AMD EPYC, Intel Xeon).", "HSE06 single point, 4 runs (162 atoms): 390 to 727 s each on 16 vCPUs (AMD EPYC, Intel Xeon)."]}